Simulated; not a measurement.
{"formula": "K3PaSn2Te6", "space_group": "C2/m", "property": "electric field gradients and quadrupole couplings", "method": {"name": "r²SCAN+rVV10", "program": "dft", "known_error": "In our tests on 74 crystals, 83 quadrupole couplings of various elements lay typically 10% from the measured ones, and within 25% four times in five, though small ones can be far off."}, "notes": ["The gradients are for atoms at rest. Vzz is the tensor's principal value of largest size. A coupling is the size of eQVzz/h, for the isotope's tabulated quadrupole moment Q (Stone, IAEA, INDC(NDS)-0833, 2021). A site's number counts its element's sites in the structure's order. The gradients are calculated with harder PAW data than usual, which can change the gradients at elements other than Pa by about a tenth.", "Spin–orbit coupling is left out, which can move the gradients at and beside Pa, Sn and Te. In our tests it moved some heavy elements' by next to nothing, and Bi's in Bi₂Se₃ by over half.", "The remaining notes are on the crystal's structure and ground state.", "Few compounds of Pa have been made, so a missing competing phase is likelier than usual.", "Without spin–orbit coupling, a narrow gap in r²SCAN+rVV10 of a compound of Sb, Te, Hg or Tl can be too wide as well as too narrow.", "With spin–orbit coupling a gap in r²SCAN+rVV10 is usually too narrow, so it needn't be nearer the real one than the gap without."], "structure": {"cell": {"a": 7.943, "b": 13.75, "c": 8.351, "beta": 108.44}, "sites": [["K", "2a", 0, 0, 0], ["K", "4g", 0, 0.3265, 0], ["Pa", "2d", 0, 0.5, 0.5], ["Sn", "4h", 0, 0.1653, 0.5], ["Te", "4i", 0.2532, 0, 0.711], ["Te", "8j", 0.2283, 0.3409, 0.7086]], "relaxed_in": "r²SCAN+rVV10", "starting_structure": "a calculated one from the Alexandria database"}, "values": {"sites": {"K1": {"Vzz_1e21_V_per_m2": -1.01, "asymmetry": 0.42, "isotope": "39K", "quadrupole_coupling_size_MHz": 1.47, "highest_NQR_line_MHz": 0.754}, "K2": {"Vzz_1e21_V_per_m2": -0.81, "asymmetry": 0.05, "isotope": "39K", "quadrupole_coupling_size_MHz": 1.18, "highest_NQR_line_MHz": 0.593}, "Pa": {"Vzz_1e21_V_per_m2": 10.5, "asymmetry": 0.07, "Vzz_axis": "at 56° to its shortest bond (to Te)"}, "Sn": {"Vzz_1e21_V_per_m2": -1.87, "asymmetry": 0.07}, "Te1": {"Vzz_1e21_V_per_m2": -14.5, "asymmetry": 0.09}, "Te2": {"Vzz_1e21_V_per_m2": -13.8, "asymmetry": 0.04}}}, "ground_state": {"method": "r²SCAN+rVV10", "program": "dft", "energy_above_hull_meV_per_atom": 0, "magnetic_order": "none"}, "run_times": {"this_property": ["r²SCAN+rVV10 single point with electric field gradients (12 atoms, 100 k-points, 800 eV cutoff): 68 s on 16 vCPUs (Intel Xeon)."]}}